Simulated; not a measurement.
{"material": "amorphous Y₂O₃ on AlGaAs₂", "family": "amorphous insulators on silicon, germanium and other cubic channels", "design": {"channel": "AlGaAs2", "host": "Y", "guest": null, "share": 0.1, "nitrogen": 0}, "what": "one periodic stack of amorphous Y₂O₃ and AlGaAs₂(001), with two interfaces", "formula": "Al24Ga24Y50As40O87", "method": "A stack is periodic, with two abrupt interfaces on AlGaAs₂(001), and has no native oxide, interlayer, hydrogen or fixed charge. Both of the channel's faces end in Al and Ga. The insulator has just enough extra anions to take the electrons of the faces' cut bonds. The channel is an unstrained, ordered cell of eight atoms, and not a random alloy. The insulator was melted and quenched between the faces by the learned potential PET-MAD, with every mass set to 25 u, under restraints that keep the channel whole, its back bonds free of anions, the anions apart and the film unpolarised. Then r²SCAN relaxed it for up to about eight steps at one k-point, with the channel's inner planes held, and lined up the two sides by the potentials at their atoms. The insulator's edges are medians over 6 cells of the glass alone, which PET-MAD quenched and r²SCAN relaxed. They are from PBE0 with 1/ε∞ of exact exchange, in one snapshot of PET-MAD's zero-point and 300 K vibrations. The channel's edges are HSE06's at r²SCAN's lattice, with the valence edge raised as spin–orbit coupling raises r²SCAN's. The code is our DFT code, but for the channel's lattice and spin–orbit shift and the glass's ε∞, which are VASP's.", "check_against_measurements": {"summary": "This method failed its check, against internal photoemission from one group on 12 channels and photoemission from seven groups on silicon. Between channels, a change in the insulator's conduction edge over the channel's valence edge was 0.68 eV off (root mean square), where 0.5 was allowed and predicting no change gives 0.70. A change of insulator was 0.69 eV off for electrons, against 0.64, and 0.87 for holes, against 0.92. Without silica, both were about twice as far off as predicting no change. Against internal photoemission, the conduction edges of insulators other than silica lay 0.5 eV too low on silicon, on average, and 0.5 eV too high on germanium. Barriers for holes were 0.7 eV too high on average, and Al₂O₃'s and HfO₂'s on silicon 0.9 to 2.3 eV too high. Nine of the alloy channels weren't compared, SiGe among them. The channel's gap, which the barrier for electrons subtracts, is unchecked, as are the density, the permittivity and the bonds.", "properties": {}}, "caveats": ["The potential feels no long-range field, and it sets where the ions near the interface end up, and so the interface's dipole. Melting eight pairs again in r²SCAN moved their mean barriers by up to 0.7 eV, and the standard errors leave that out.", "A stack has a gap if r²SCAN gives it over 0.3 eV at its one k-point. The others are averaged in, and the mean is unsound if they are the majority.", "By our own rule, a cell is partly crystallised if its cations' strongest Bragg peak is over half a perfect crystal's. Glassy ones have 0.15 to 0.4 of it, and some lie between.", "The hybrid's gaps of these glasses can miss those of real films by about 2 eV either way. Silica's is 9.9 eV against a measured 8.9 (Afanas'ev and Stesmans, 2000)."], "this_stack": {"electron_barrier_ev": 1.07, "hole_barrier_ev": 2.659, "r2scan_gap_at_one_k_point_ev": 2.139}, "mean_of_all_stacks": {"electron_barrier_ev": 1.066, "hole_barrier_ev": 2.662, "percent_with_a_gap": 100.0}, "partly_crystallised": false, "strongest_bragg_peak_of_the_cations": 0.342, "mean_atom_of_the_channel_faces": {"bonds_to_insulator_anions": 2.0, "bonds_to_insulator_cations": 0.0, "bonds_along_the_face": 0.0, "share_with_under_four_bonds": 0.0}, "largest_force_left_ev_angstrom": 0.069, "quench_ps": 13.8, "structure_from_learned_potential": {"lattice_angstrom": [[11.347, 0.0, 0.0], [0.0, 11.347, 0.0], [0.0, 0.0, 32.202]], "sites_fractional": [["Al", 0.0156, 0.0468, 0.4453], ["Ga", 0.2337, 0.267, 0.442], ["Al", 0.0078, 0.5168, 0.4391], ["Ga", 0.2081, 0.7357, 0.4351], ["Al", 0.5151, 0.0135, 0.4483], ["Ga", 0.7193, 0.2265, 0.443], ["Al", 0.5424, 0.532, 0.4395], ["Ga", 0.7616, 0.7504, 0.4304], ["As", 0.1233, 0.3859, 0.3944], ["As", 0.3764, 0.1313, 0.402], ["As", 0.1107, 0.8885, 0.3957], ["As", 0.3745, 0.6307, 0.4014], ["As", 0.622, 0.3727, 0.3971], ["As", 0.8697, 0.1311, 0.3991], ["As", 0.6268, 0.8887, 0.3978], ["As", 0.8825, 0.6212, 0.3903], ["Al", 0.9993, 0.252, 0.3531], ["Ga", 0.2537, 0.0049, 0.354], ["Al", 0.0032, 0.754, 0.3502], ["Ga", 0.2555, 0.5048, 0.3526], ["Al", 0.4971, 0.2485, 0.3535], ["Ga", 0.7525, 0.003, 0.3525], ["Al", 0.5016, 0.7554, 0.3547], ["Ga", 0.7486, 0.4953, 0.3516], ["As", 0.1246, 0.125, 0.3083], ["As", 0.3754, 0.375, 0.3083], ["As", 0.1246, 0.625, 0.3083], ["As", 0.3754, 0.875, 0.3083], ["As", 0.6246, 0.125, 0.3083], ["As", 0.8754, 0.375, 0.3083], ["As", 0.6246, 0.625, 0.3083], ["As", 0.8754, 0.875, 0.3083], ["Al", 0.0, 0.0, 0.2643], ["Ga", 0.25, 0.25, 0.2643], ["Al", 0.0, 0.5, 0.2643], ["Ga", 0.25, 0.75, 0.2643], ["Al", 0.5, 0.0, 0.2643], ["Ga", 0.75, 0.25, 0.2643], ["Al", 0.5, 0.5, 0.2643], ["Ga", 0.75, 0.75, 0.2643], ["As", 0.1246, 0.375, 0.2202], ["As", 0.3754, 0.125, 0.2202], ["As", 0.1246, 0.875, 0.2202], ["As", 0.3754, 0.625, 0.2202], ["As", 0.6246, 0.375, 0.2202], ["As", 0.8754, 0.125, 0.2202], ["As", 0.6246, 0.875, 0.2202], ["As", 0.8754, 0.625, 0.2202], ["Al", 0.0, 0.25, 0.1762], ["Ga", 0.25, 0.0, 0.1762], ["Al", 0.0, 0.75, 0.1762], ["Ga", 0.25, 0.5, 0.1762], ["Al", 0.5, 0.25, 0.1762], ["Ga", 0.75, 0.0, 0.1762], ["Al", 0.5, 0.75, 0.1762], ["Ga", 0.75, 0.5, 0.1762], ["As", 0.1246, 0.125, 0.1321], ["As", 0.3754, 0.375, 0.1321], ["As", 0.1246, 0.625, 0.1321], ["As", 0.3754, 0.875, 0.1321], ["As", 0.6246, 0.125, 0.1321], ["As", 0.8754, 0.375, 0.1321], ["As", 0.6246, 0.625, 0.1321], ["As", 0.8754, 0.875, 0.1321], ["Al", 0.0053, 0.993, 0.0869], ["Ga", 0.2544, 0.2476, 0.0886], ["Al", 0.9998, 0.5005, 0.0891], ["Ga", 0.2466, 0.7551, 0.0846], ["Al", 0.5027, 0.9977, 0.0867], ["Ga", 0.7515, 0.2501, 0.0908], ["Al", 0.4963, 0.5051, 0.0876], ["Ga", 0.748, 0.7519, 0.0857], ["As", 0.1271, 0.3741, 0.0466], ["As", 0.3931, 0.1398, 0.0438], ["As", 0.1192, 0.8741, 0.035], ["As", 0.3798, 0.6329, 0.0386], ["As", 0.6298, 0.38, 0.0492], ["As", 0.8764, 0.1238, 0.0487], ["As", 0.6173, 0.8687, 0.0378], ["As", 0.8797, 0.6257, 0.0443], ["Al", 0.9775, 0.2696, 0.0066], ["Ga", 0.2678, 0.0132, 0.0039], ["Al", 0.0126, 0.7011, 0.9904], ["Ga", 0.2375, 0.5123, 0.0024], ["Al", 0.5493, 0.2471, 0.999], ["Ga", 0.7349, 0.0201, 0.0042], ["Al", 0.4663, 0.7771, 0.9862], ["Ga", 0.7671, 0.4816, 0.0042], ["Y", 0.2446, 0.3598, 0.7188], ["Y", 0.5531, 0.7227, 0.6807], ["Y", 0.1549, 0.8466, 0.8445], ["O", 0.7989, 0.4781, 0.7487], ["Y", 0.2056, 0.2375, 0.5806], ["O", 0.0821, 0.1045, 0.6062], ["O", 0.8174, 0.2121, 0.5819], ["O", 0.7372, 0.2439, 0.8737], ["O", 0.2028, 0.282, 0.6552], ["O", 0.8251, 0.007, 0.9576], ["O", 0.6737, 0.7654, 0.8047], ["O", 0.2635, 0.0682, 0.5511], ["Y", 0.634, 0.4509, 0.7115], ["Y", 0.1011, 0.1234, 0.9019], ["Y", 0.7001, 0.6243, 0.5115], ["Y", 0.0726, 0.4206, 0.9339], ["Y", 0.0822, 0.5795, 0.7816], ["O", 0.5497, 0.1449, 0.6549], ["O", 0.752, 0.4837, 0.5522], ["O", 0.9154, 0.4474, 0.8995], ["Y", 0.413, 0.4388, 0.815], ["O", 0.4212, 0.1095, 0.884], ["Y", 0.8976, 0.6009, 0.7028], ["O", 0.6227, 0.5901, 0.8758], ["Y", 0.527, 0.518, 0.9283], ["O", 0.5915, 0.3808, 0.7975], ["O", 0.2093, 0.9183, 0.7775], ["O", 0.4648, 0.0474, 0.742], ["Y", 0.442, 0.9879, 0.6759], ["O", 0.1321, 0.2168, 0.7452], ["O", 0.0292, 0.633, 0.5453], ["O", 0.0378, 0.9814, 0.7165], ["Y", 0.8627, 0.8989, 0.7024], ["O", 0.4265, 0.9378, 0.4833], ["Y", 0.5524, 0.226, 0.854], ["Y", 0.8833, 0.3579, 0.5383], ["O", 0.132, 0.9311, 0.9071], ["O", 0.0202, 0.9779, 0.493], ["O", 0.3144, 0.7851, 0.5776], ["O", 0.0513, 0.464, 0.7128], ["O", 0.5016, 0.3299, 0.9575], ["O", 0.1034, 0.6266, 0.4594], ["O", 0.3215, 0.5705, 0.5335], ["Y", 0.9802, 0.6946, 0.6072], ["O", 0.4448, 0.3826, 0.8783], ["O", 0.0588, 0.6913, 0.8354], ["O", 0.4909, 0.7166, 0.9371], ["O", 0.7806, 0.7188, 0.5923], ["O", 0.9011, 0.5283, 0.6351], ["Y", 0.012, 0.7871, 0.5064], ["O", 0.8667, 0.3614, 0.9854], ["O", 0.2458, 0.4396, 0.7824], ["O", 0.7903, 0.8082, 0.8794], ["O", 0.5262, 0.2666, 0.5651], ["Y", 0.2428, 0.0078, 0.4894], ["Y", 0.5438, 0.2174, 0.7511], ["O", 0.4438, 0.3463, 0.7078], ["O", 0.6685, 0.8674, 0.7068], ["O", 0.6255, 0.1005, 0.8079], ["O", 0.0672, 0.3656, 0.569], ["O", 0.4521, 0.6234, 0.8222], ["O", 0.1059, 0.5851, 0.9772], ["O", 0.2696, 0.4332, 0.9533], ["O", 0.9788, 0.4391, 0.4842], ["O", 0.4696, 0.8723, 0.8014], ["Y", 0.7105, 0.5424, 0.6155], ["O", 0.8538, 0.0257, 0.6501], ["O", 0.0142, 0.4049, 0.8029], ["O", 0.3911, 0.2338, 0.8017], ["O", 0.7142, 0.609, 0.6812], ["Y", 0.7535, 0.2007, 0.6558], ["Y", 0.3871, 0.7528, 0.5175], ["Y", 0.1727, 0.8342, 0.7111], ["Y", 0.1385, 0.4999, 0.5209], ["O", 0.7319, 0.9933, 0.5574], ["O", 0.3419, 0.8448, 0.8651], ["Y", 0.0534, 0.4196, 0.641], ["Y", 0.6644, 0.1617, 0.5377], ["Y", 0.4811, 0.3121, 0.6329], ["O", 0.5319, 0.6031, 0.7403], ["O", 0.1365, 0.1397, 0.4541], ["O", 0.1673, 0.3065, 0.8855], ["O", 0.6547, 0.1503, 0.9796], ["Y", 0.0861, 0.126, 0.6739], ["O", 0.3864, 0.8109, 0.7058], ["O", 0.2663, 0.3278, 0.4953], ["O", 0.9167, 0.0986, 0.8911], ["O", 0.1506, 0.5843, 0.6282], ["O", 0.0216, 0.2337, 0.9549], ["O", 0.9456, 0.7113, 0.7547], ["O", 0.8286, 0.9576, 0.7723], ["Y", 0.9075, 0.0313, 0.5852], ["O", 0.6455, 0.6423, 0.4446], ["O", 0.2422, 0.9788, 0.6614], ["Y", 0.3424, 0.2749, 0.9248], ["Y", 0.8134, 0.0779, 0.8321], ["O", 0.1742, 0.0968, 0.8334], ["Y", 0.805, 0.6207, 0.9034], ["O", 0.7007, 0.5351, 0.9557], ["Y", 0.0456, 0.04, 0.7802], ["O", 0.5261, 0.8655, 0.6343], ["O", 0.942, 0.2624, 0.6752], ["Y", 0.9174, 0.3197, 0.7411], ["O", 0.3338, 0.3905, 0.5911], ["Y", 0.8731, 0.775, 0.8141], ["Y", 0.4236, 0.3939, 0.5284], ["O", 0.251, 0.1067, 0.9528], ["Y", 0.6581, 0.5766, 0.8007], ["O", 0.9205, 0.1966, 0.7989], ["Y", 0.3266, 0.5983, 0.6036], ["O", 0.6084, 0.1214, 0.4685], ["O", 0.5063, 0.5807, 0.6313], ["O", 0.9324, 0.7306, 0.9462], ["O", 0.2147, 0.8129, 0.4882], ["O", 0.0268, 0.8687, 0.5749], ["Y", 0.6287, 0.9278, 0.7683], ["O", 0.7195, 0.2567, 0.7218], ["O", 0.658, 0.3747, 0.6469], ["Y", 0.5281, 0.7635, 0.8595], ["O", 0.8325, 0.7513, 0.4828], ["Y", 0.358, 0.0315, 0.8045], ["Y", 0.39, 0.7222, 0.7665], ["Y", 0.3343, 0.9587, 0.9165], ["Y", 0.8598, 0.3876, 0.8404], ["Y", 0.2021, 0.9347, 0.5953], ["O", 0.9775, 0.933, 0.8348], ["O", 0.8263, 0.575, 0.8332], ["O", 0.9844, 0.7685, 0.6724], ["Y", 0.1621, 0.2856, 0.8146], ["O", 0.542, 0.4938, 0.4913], ["O", 0.2132, 0.6793, 0.7483], ["O", 0.5681, 0.7369, 0.5365], ["Y", 0.922, 0.9003, 0.9143], ["Y", 0.6438, 0.8464, 0.5838], ["O", 0.3741, 0.8995, 0.9792], ["O", 0.7772, 0.2622, 0.4943], ["Y", 0.8139, 0.2015, 0.9365]]}, "structure_after_r2scan": {"lattice_angstrom": [[11.347, 0.0, 0.0], [0.0, 11.347, 0.0], [0.0, 0.0, 32.202]], "sites_fractional": [["Al", 0.0133, 0.0377, 0.4451], ["Ga", 0.23, 0.2584, 0.4429], ["Al", 0.0046, 0.5101, 0.4391], ["Ga", 0.2051, 0.7296, 0.436], ["Al", 0.5112, 0.0072, 0.4477], ["Ga", 0.7164, 0.219, 0.4432], ["Al", 0.5375, 0.5264, 0.4388], ["Ga", 0.7566, 0.7451, 0.4314], ["As", 0.1229, 0.3807, 0.395], ["As", 0.3746, 0.129, 0.402], ["As", 0.1112, 0.884, 0.3959], ["As", 0.3718, 0.6277, 0.4013], ["As", 0.6225, 0.3687, 0.3975], ["As", 0.8682, 0.1272, 0.3992], ["As", 0.6258, 0.8847, 0.3979], ["As", 0.8801, 0.6188, 0.391], ["Al", 0.9974, 0.2494, 0.3533], ["Ga", 0.2526, 0.0032, 0.3541], ["Al", 0.0008, 0.7515, 0.3505], ["Ga", 0.253, 0.5021, 0.3527], ["Al", 0.4963, 0.2473, 0.3535], ["Ga", 0.7512, 0.0012, 0.3524], ["Al", 0.5, 0.7532, 0.3547], ["Ga", 0.7469, 0.4935, 0.3516], ["As", 0.1246, 0.125, 0.3083], ["As", 0.3754, 0.375, 0.3083], ["As", 0.1246, 0.625, 0.3083], ["As", 0.3754, 0.875, 0.3083], ["As", 0.6246, 0.125, 0.3083], ["As", 0.8754, 0.375, 0.3083], ["As", 0.6246, 0.625, 0.3083], ["As", 0.8754, 0.875, 0.3083], ["Al", 0.0, 0.0, 0.2643], ["Ga", 0.25, 0.25, 0.2643], ["Al", 0.0, 0.5, 0.2643], ["Ga", 0.25, 0.75, 0.2643], ["Al", 0.5, 0.0, 0.2643], ["Ga", 0.75, 0.25, 0.2643], ["Al", 0.5, 0.5, 0.2643], ["Ga", 0.75, 0.75, 0.2643], ["As", 0.1246, 0.375, 0.2202], ["As", 0.3754, 0.125, 0.2202], ["As", 0.1246, 0.875, 0.2202], ["As", 0.3754, 0.625, 0.2202], ["As", 0.6246, 0.375, 0.2202], ["As", 0.8754, 0.125, 0.2202], ["As", 0.6246, 0.875, 0.2202], ["As", 0.8754, 0.625, 0.2202], ["Al", 0.0, 0.25, 0.1762], ["Ga", 0.25, 0.0, 0.1762], ["Al", 0.0, 0.75, 0.1762], ["Ga", 0.25, 0.5, 0.1762], ["Al", 0.5, 0.25, 0.1762], ["Ga", 0.75, 0.0, 0.1762], ["Al", 0.5, 0.75, 0.1762], ["Ga", 0.75, 0.5, 0.1762], ["As", 0.1246, 0.125, 0.1321], ["As", 0.3754, 0.375, 0.1321], ["As", 0.1246, 0.625, 0.1321], ["As", 0.3754, 0.875, 0.1321], ["As", 0.6246, 0.125, 0.1321], ["As", 0.8754, 0.375, 0.1321], ["As", 0.6246, 0.625, 0.1321], ["As", 0.8754, 0.875, 0.1321], ["Al", 0.0052, 0.992, 0.0868], ["Ga", 0.2543, 0.2476, 0.0887], ["Al", 0.0001, 0.4995, 0.0885], ["Ga", 0.2464, 0.7537, 0.0847], ["Al", 0.5028, 0.9965, 0.0864], ["Ga", 0.7523, 0.249, 0.091], ["Al", 0.4961, 0.5045, 0.0875], ["Ga", 0.7478, 0.7513, 0.0858], ["As", 0.1261, 0.3709, 0.0457], ["As", 0.3915, 0.1385, 0.0439], ["As", 0.1163, 0.8693, 0.0353], ["As", 0.3776, 0.6291, 0.0382], ["As", 0.6279, 0.3768, 0.0499], ["As", 0.8757, 0.122, 0.0485], ["As", 0.6161, 0.8658, 0.0375], ["As", 0.8759, 0.6221, 0.0441], ["Al", 0.9744, 0.2678, 0.0061], ["Ga", 0.2653, 0.0088, 0.0053], ["Al", 0.0082, 0.6943, 0.9903], ["Ga", 0.2353, 0.5086, 0.001], ["Al", 0.5472, 0.2447, 0.9996], ["Ga", 0.7331, 0.019, 0.0045], ["Al", 0.4632, 0.773, 0.9865], ["Ga", 0.7623, 0.4774, 0.004], ["Y", 0.2358, 0.3468, 0.7182], ["Y", 0.5498, 0.7078, 0.6803], ["Y", 0.1499, 0.8389, 0.8458], ["O", 0.796, 0.4628, 0.7492], ["Y", 0.2021, 0.2258, 0.5793], ["O", 0.0781, 0.0925, 0.6049], ["O", 0.8129, 0.2021, 0.5819], ["O", 0.7342, 0.2342, 0.8726], ["O", 0.1953, 0.2678, 0.6548], ["O", 0.8193, 0.0024, 0.9569], ["O", 0.6695, 0.7542, 0.8056], ["O", 0.2604, 0.0549, 0.551], ["Y", 0.6289, 0.4354, 0.7131], ["Y", 0.0989, 0.1149, 0.903], ["Y", 0.6937, 0.6136, 0.5112], ["Y", 0.0717, 0.4154, 0.9326], ["Y", 0.0768, 0.5661, 0.7814], ["O", 0.5425, 0.1314, 0.6552], ["O", 0.7454, 0.473, 0.5522], ["O", 0.9104, 0.4387, 0.8997], ["Y", 0.407, 0.424, 0.8149], ["O", 0.4238, 0.1054, 0.8895], ["Y", 0.8922, 0.585, 0.7028], ["O", 0.6157, 0.5836, 0.8755], ["Y", 0.518, 0.5122, 0.9282], ["O", 0.5839, 0.3708, 0.795], ["O", 0.203, 0.8997, 0.7772], ["O", 0.4608, 0.0307, 0.7416], ["Y", 0.4345, 0.9727, 0.6756], ["O", 0.1272, 0.2015, 0.7449], ["O", 0.0236, 0.6214, 0.5457], ["O", 0.0333, 0.9667, 0.716], ["Y", 0.8598, 0.8838, 0.702], ["O", 0.4235, 0.9287, 0.4824], ["Y", 0.5475, 0.2123, 0.8541], ["Y", 0.8787, 0.3491, 0.5382], ["O", 0.1285, 0.9213, 0.9084], ["O", 0.0155, 0.9685, 0.4929], ["O", 0.3088, 0.7723, 0.5781], ["O", 0.0453, 0.4478, 0.7126], ["O", 0.496, 0.329, 0.959], ["O", 0.101, 0.619, 0.4599], ["O", 0.317, 0.5595, 0.534], ["Y", 0.9737, 0.6812, 0.6073], ["O", 0.4442, 0.3718, 0.8782], ["O", 0.058, 0.6808, 0.8347], ["O", 0.4811, 0.7152, 0.9362], ["O", 0.7741, 0.7073, 0.595], ["O", 0.8953, 0.5141, 0.6351], ["Y", 0.0071, 0.7772, 0.5068], ["O", 0.8623, 0.3578, 0.9855], ["O", 0.2396, 0.4228, 0.7823], ["O", 0.7881, 0.7988, 0.8794], ["O", 0.5229, 0.2566, 0.5654], ["Y", 0.2409, 0.9983, 0.4887], ["Y", 0.5358, 0.2022, 0.7506], ["O", 0.4361, 0.3315, 0.708], ["O", 0.6673, 0.8494, 0.7072], ["O", 0.6214, 0.0839, 0.8085], ["O", 0.0631, 0.354, 0.5685], ["O", 0.4416, 0.6109, 0.8223], ["O", 0.1026, 0.5802, 0.9764], ["O", 0.2694, 0.4342, 0.951], ["O", 0.9741, 0.4319, 0.484], ["O", 0.4646, 0.8521, 0.7982], ["Y", 0.7045, 0.5278, 0.6159], ["O", 0.8537, 0.0133, 0.6499], ["O", 0.0091, 0.3918, 0.803], ["O", 0.3895, 0.2159, 0.8031], ["O", 0.7088, 0.5917, 0.6819], ["Y", 0.7473, 0.1869, 0.6558], ["Y", 0.3827, 0.7412, 0.5178], ["Y", 0.1655, 0.8173, 0.7096], ["Y", 0.1339, 0.4895, 0.5207], ["O", 0.7265, 0.9836, 0.5584], ["O", 0.3403, 0.8566, 0.862], ["Y", 0.0473, 0.4047, 0.6403], ["Y", 0.6607, 0.1514, 0.5377], ["Y", 0.4757, 0.2997, 0.6332], ["O", 0.5277, 0.5904, 0.7406], ["O", 0.1332, 0.1314, 0.4547], ["O", 0.1645, 0.2966, 0.885], ["O", 0.6538, 0.1496, 0.9801], ["Y", 0.0785, 0.1112, 0.6726], ["O", 0.3806, 0.7948, 0.7043], ["O", 0.2614, 0.3155, 0.4973], ["O", 0.915, 0.0914, 0.8909], ["O", 0.1452, 0.5692, 0.6281], ["O", 0.0181, 0.2302, 0.9545], ["O", 0.9392, 0.6965, 0.7547], ["O", 0.8265, 0.9438, 0.7723], ["Y", 0.9031, 0.0211, 0.5844], ["O", 0.6409, 0.6361, 0.4447], ["O", 0.2352, 0.9639, 0.6605], ["Y", 0.3412, 0.2678, 0.9256], ["Y", 0.8107, 0.067, 0.8322], ["O", 0.1706, 0.0803, 0.8336], ["Y", 0.7983, 0.6126, 0.9038], ["O", 0.692, 0.5307, 0.9558], ["Y", 0.0415, 0.0245, 0.7795], ["O", 0.5239, 0.8526, 0.6348], ["O", 0.9355, 0.2485, 0.675], ["Y", 0.9127, 0.3047, 0.741], ["O", 0.3293, 0.3787, 0.5914], ["Y", 0.8693, 0.7635, 0.8142], ["Y", 0.4203, 0.384, 0.5286], ["O", 0.2469, 0.1, 0.9536], ["Y", 0.6514, 0.5657, 0.8016], ["O", 0.9209, 0.1819, 0.7986], ["Y", 0.3213, 0.5857, 0.6036], ["O", 0.6039, 0.1151, 0.4685], ["O", 0.5012, 0.5665, 0.6312], ["O", 0.9265, 0.7228, 0.9463], ["O", 0.2112, 0.8044, 0.4895], ["O", 0.0199, 0.8561, 0.575], ["Y", 0.6255, 0.9138, 0.768], ["O", 0.7139, 0.2399, 0.7222], ["O", 0.6526, 0.3604, 0.6479], ["Y", 0.5195, 0.7542, 0.8581], ["O", 0.8266, 0.7425, 0.4842], ["Y", 0.3528, 0.0103, 0.8041], ["Y", 0.3815, 0.7042, 0.7646], ["Y", 0.3326, 0.9524, 0.9183], ["Y", 0.8561, 0.3784, 0.8408], ["Y", 0.196, 0.9222, 0.5945], ["O", 0.9729, 0.9216, 0.8356], ["O", 0.8208, 0.5647, 0.8336], ["O", 0.9824, 0.753, 0.6727], ["Y", 0.1553, 0.2694, 0.8144], ["O", 0.5343, 0.4875, 0.4907], ["O", 0.2062, 0.6593, 0.745], ["O", 0.5631, 0.7257, 0.5373], ["Y", 0.9169, 0.8927, 0.9146], ["Y", 0.6401, 0.8352, 0.584], ["O", 0.371, 0.8954, 0.9811], ["O", 0.7759, 0.2505, 0.4948], ["Y", 0.812, 0.1966, 0.9361]]}, "definitions": "The barrier for holes is the channel's valence edge less the insulator's, and that for electrons is the insulator's conduction edge less the channel's. By our own rule, the glass's valence edge passes over one filled level for every 20 anions, which in oxides usually puts it 0.2 to 0.7 eV under the highest, and with nitrogen can put it further. Its conduction edge passes over up to as many empty levels that are spread over fewer than ten atoms.", "run_times": ["r²SCAN and HSE06 on the channel's crystal in our DFT code (8 atoms): 41 s on 16 vCPUs (AMD EPYC).", "melt, quench and vibrations of the glass with PET-MAD, 6 runs (100 atoms): 794 to 1,457 s each on 4 vCPUs (AMD EPYC, Intel Xeon).", "r²SCAN relaxation of the glass in our DFT code, 6 runs (100 atoms): 71 to 793 s each on 16 vCPUs (AMD EPYC, Intel Xeon).", "levels of the glass in our DFT code, once with HSE06 and twice with dielectric-dependent PBE0, 6 runs (100 atoms): 268 to 374 s each on 16 vCPUs (AMD EPYC, Intel Xeon).", "melt and quench of the insulator on the channel with PET-MAD, 10 runs (225 atoms): 452 to 1,203 s each on 16 vCPUs (AMD EPYC, Intel Xeon).", "r²SCAN relaxation of the stack in our DFT code, 10 runs (225 atoms): 166 to 620 s each on 16 vCPUs (AMD EPYC, Intel Xeon)."]}